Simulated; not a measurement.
{"material": "amorphous W₇₀Mo₃₀", "family": "amorphous metals", "design": {"base": "W", "second": "Mo", "second_percent": 30, "third": null, "third_percent": 0, "fourth": null, "fourth_percent": 0}, "nominal_atomic_percent": {"Mo": 30.0, "W": 70.0}, "method": "One cell of this glass, which learned potentials quenched from the melt and DFT then relaxed. One cell's values scatter about the glass's. So fast a quench leaves more disorder than a real glass has, and the composition may really crystallise or unmix. VASP then calculated the cells in r²SCAN at one k-point, without spin. A cell counts as relaxed if no force is over 0.15 eV/Å. For the moduli, our DFT code relaxed the atoms of this cell further, to a tolerance of 0.01 eV/Å, in r²SCAN at one k-point, at VASP's volume and with spin treated as in VASP. Atoms moved by up to 0.49 Å, so the moduli are of a slightly different structure from the other values'. Our DFT code then relaxed the atoms again under each of six strains, at ±1%. A cell gives no moduli if an atom then moves by over 0.15 Å. One k-point is coarse for a metal, so a finer mesh could move the moduli either way. The moduli are Voigt's averages, an upper bound. Neighbours are counted within the mean of their solid-angle shells, and their means are over the atoms. The mean bond length averages each kind of bond's median. The formation energy is from the elements' crystals and molecules, whose runs had their own cutoff and k-meshes, with no correction.", "check_against_measurements": {"summary": "Against measurements on amorphous metals, this method's mean error, and its root-mean-square error in a change, were: density 3% high and 9% (31 cases); Young's modulus 9% low and 17% (58 cases, and 2 with no value). Over amorphous materials of all sorts, they were 1% high and 2% for 50 bond lengths, and 1% high and 13% for 53 coordination numbers. No formation energy or thermal conductivity was compared. Magnetisations were compared almost only for alloys rich in Fe, Co and Ni. The spins start parallel, so a dilute alloy can keep a moment here and really be no ferromagnet, as Co₄₅Y₅₅ did, with 0.12 T. Moduli for which DFT relaxed the atoms under strain, as here, weren't compared with measurements. In those that were, a learned potential proposed how the atoms shift, which relaxes them less fully, and so gives stiffer values. So this record's method is probably further below measured moduli, on average, than that comparison shows.", "properties": {"density": {"bar": "missed, with an error in a change of 9%, against a bar of 5.5% and 80% for predicting no change", "least_change_taken_as_resolved": "10%"}, "Young's modulus": {"bar": "unchecked", "least_change_taken_as_resolved": "22%"}}}, "atoms_in_the_cell": {"Mo": 30, "W": 70}, "density_g_per_cm3": 15.974, "youngs_modulus_gpa": 188.813, "mean_coordination": 12.98, "mean_bond_length_angstrom": 2.883, "formation_energy_ev_per_atom": 0.396, "bulk_modulus_gpa": 271.547, "shear_modulus_gpa": 68.207, "failures": [], "structure_from_the_learned_potential": {"cubic_cell_side_angstrom": 11.782, "positions_angstrom": {"Mo": [[5.093, 10.402, 8.252], [0.863, 8.349, 11.124], [5.021, 0.684, 4.097], [8.015, 11.459, 11.654], [0.002, 5.682, 0.216], [4.327, 4.666, 0.923], [8.312, 1.758, 1.473], [1.256, 9.419, 6.022], [2.488, 4.02, 10.351], [7.512, 10.784, 2.939], [11.069, 5.381, 2.865], [7.209, 0.528, 8.916], [7.537, 4.275, 0.356], [5.82, 0.561, 1.607], [3.911, 7.969, 7.177], [0.409, 11.149, 9.755], [2.187, 8.704, 8.956], [9.651, 11.546, 9.316], [7.418, 3.686, 8.957], [9.606, 4.881, 10.538], [10.692, 0.785, 0.101], [7.671, 1.831, 4.347], [5.323, 7.12, 4.964], [1.924, 11.393, 7.478], [5.912, 3.053, 2.436], [9.113, 6.423, 8.012], [3.396, 5.402, 6.123], [1.749, 2.333, 6.362], [6.399, 5.513, 2.689], [9.181, 11.023, 4.952]], "W": [[4.136, 0.769, 6.838], [8.964, 6.144, 1.281], [0.212, 7.597, 4.211], [7.453, 6.458, 10.043], [11.203, 8.171, 1.566], [8.473, 8.758, 0.87], [3.291, 2.151, 2.401], [5.392, 11.273, 10.766], [10.723, 3.207, 5.407], [6.649, 11.539, 5.928], [4.808, 9.882, 3.263], [7.642, 9.338, 10.059], [9.404, 8.284, 3.522], [1.462, 1.421, 11.702], [4.829, 1.644, 9.258], [11.52, 10.247, 3.95], [2.07, 9.43, 2.962], [11.751, 3.242, 10.355], [2.895, 6.477, 11.306], [8.245, 4.058, 6.311], [3.182, 6.082, 8.686], [2.466, 0.066, 4.459], [0.859, 10.474, 0.794], [3.361, 11.443, 1.4], [6.283, 2.293, 6.759], [5.95, 5.573, 7.564], [2.886, 11.053, 10.28], [10.204, 3.99, 8.091], [6.552, 2.173, 11.238], [3.621, 4.922, 3.431], [1.013, 2.807, 3.689], [0.4, 6.159, 9.46], [5.156, 4.777, 10.232], [8.258, 10.161, 7.55], [10.956, 10.815, 7.032], [5.963, 6.919, 0.266], [9.923, 10.82, 1.988], [2.153, 1.75, 9.047], [3.797, 2.806, 4.993], [0.735, 0.653, 2.386], [4.042, 10.004, 5.69], [5.017, 8.142, 9.833], [10.316, 9.881, 11.184], [10.065, 1.325, 3.332], [10.311, 5.783, 5.53], [10.644, 3.223, 1.243], [10.03, 8.421, 6.106], [6.88, 7.956, 2.784], [1.065, 4.304, 7.743], [9.988, 7.378, 10.711], [4.278, 7.359, 2.242], [5.908, 9.605, 0.838], [1.772, 6.64, 2.036], [1.168, 5.08, 4.792], [5.974, 4.285, 5.003], [3.965, 2.031, 11.688], [11.461, 1.613, 8.048], [1.628, 3.888, 1.215], [3.421, 8.992, 0.261], [7.153, 9.138, 5.186], [9.157, 2.267, 10.33], [8.996, 1.404, 7.064], [0.929, 6.975, 6.957], [2.818, 7.509, 4.633], [8.623, 4.091, 3.366], [7.793, 6.498, 5.246], [6.891, 7.94, 7.567], [11.732, 0.748, 5.325], [11.015, 8.763, 8.621], [4.063, 3.592, 7.747]]}}, "structure_relaxed_by_dft": {"cubic_cell_side_angstrom": 11.786, "positions_angstrom": {"Mo": [[5.372, 10.308, 8.111], [0.87, 8.351, 11.108], [5.084, 0.665, 4.073], [8.029, 11.439, 11.671], [0.01, 5.642, 0.208], [4.282, 4.711, 0.918], [8.311, 1.737, 1.465], [1.25, 9.408, 6.003], [2.433, 4.048, 10.368], [7.526, 10.786, 2.947], [11.073, 5.365, 2.886], [7.244, 0.534, 8.915], [7.563, 4.266, 0.337], [5.829, 0.542, 1.585], [3.867, 7.997, 7.195], [0.403, 11.359, 9.827], [2.044, 8.753, 8.873], [9.642, 11.602, 9.324], [7.434, 3.671, 8.925], [9.577, 4.849, 10.541], [10.682, 0.836, 0.142], [7.645, 1.868, 4.326], [5.285, 7.109, 4.975], [1.9, 11.432, 7.432], [5.927, 3.062, 2.352], [9.15, 6.439, 8.008], [3.379, 5.348, 6.186], [1.758, 2.394, 6.348], [6.436, 5.506, 2.614], [9.209, 11.016, 4.951]], "W": [[4.085, 0.773, 6.807], [9.014, 6.094, 1.29], [0.209, 7.591, 4.22], [7.383, 6.441, 9.948], [11.222, 8.141, 1.605], [8.52, 8.746, 0.93], [3.316, 2.137, 2.407], [5.401, 11.223, 10.786], [10.672, 3.196, 5.359], [6.685, 11.615, 5.999], [4.786, 9.885, 3.216], [7.704, 9.341, 10.058], [9.378, 8.347, 3.552], [1.521, 1.418, 11.713], [4.884, 1.512, 9.203], [11.514, 10.253, 3.933], [2.068, 9.403, 2.983], [11.747, 3.143, 10.368], [2.888, 6.502, 11.34], [8.213, 4.061, 6.298], [3.125, 6.126, 8.718], [2.486, 0.036, 4.453], [0.853, 10.459, 0.821], [3.379, 11.458, 1.398], [6.265, 2.318, 6.755], [5.892, 5.536, 7.543], [2.883, 11.041, 10.309], [10.214, 3.996, 8.068], [6.567, 2.124, 11.206], [3.64, 4.903, 3.451], [1.037, 2.835, 3.721], [0.357, 6.167, 9.485], [5.172, 4.757, 10.219], [8.328, 10.13, 7.554], [11.004, 10.816, 7.084], [5.919, 6.908, 0.192], [9.918, 10.844, 1.976], [2.183, 1.734, 9.041], [3.866, 2.789, 5.012], [0.772, 0.715, 2.379], [4.094, 9.993, 5.665], [4.975, 8.258, 9.876], [10.367, 9.868, 11.181], [10.069, 1.343, 3.359], [10.29, 5.77, 5.545], [10.674, 3.212, 1.32], [10.067, 8.442, 6.068], [6.866, 7.947, 2.808], [1.026, 4.326, 7.761], [9.954, 7.347, 10.774], [4.252, 7.341, 2.255], [5.952, 9.557, 0.836], [1.759, 6.628, 2.047], [1.137, 5.108, 4.831], [5.995, 4.366, 4.935], [3.995, 2.034, 11.645], [11.459, 1.645, 7.96], [1.627, 3.866, 1.245], [3.416, 9.013, 0.291], [7.035, 9.222, 5.255], [9.161, 2.267, 10.328], [9.017, 1.412, 6.992], [0.833, 6.985, 6.982], [2.795, 7.465, 4.648], [8.664, 4.152, 3.423], [7.765, 6.557, 5.26], [6.894, 7.918, 7.626], [0.052, 0.675, 5.309], [10.885, 8.771, 8.663], [4.027, 3.558, 7.868]]}}, "run_times": ["tight r²SCAN relaxation in our DFT code, 4 runs (100 atoms): 30 to 120 s each on 16 vCPUs (AMD EPYC).", "r²SCAN relaxations in our DFT code at a strain of each sign, 22 runs (100 atoms): 61 to 197 s each on 16 vCPUs (AMD EPYC)."]}